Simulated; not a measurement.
{"formula": "BaMo4O8(PO4)2", "space_group": "I-42m", "property": "point defect", "of": {"defect": "interstitial H"}, "method": {"name": "DD-RSH-CAM supercell at one k-point, with the atoms held where r²SCAN left them after a search in PBEsol, and corrected for its size", "program": "VASP 6.6.1, with our DFT code for the band gap and the permittivities, and pydefect 0.10.1 for the correction"}, "notes": ["Charges from +1 to −1 were calculated, in a supercell of 92 atoms whose images lie 10.6 Å apart. There, at one mean-value k-point, away from Γ, VASP relaxed twelve defect structures with PBEsol, and then, with r²SCAN, the best at each charge that the defect held. A relaxation stops, often at its first step in the second functional, once it is predicted to gain under 4 meV more in the first or 8 meV in the second, and that gain is counted. One that runs out of steps may have up to 50 meV left. The size correction (after Kumagai and Oba) uses a static permittivity of 7.6 to 9.0 by axis.", "VASP then ran DD-RSH-CAM on three of the defect's structures and on the perfect cell, with the atoms held. Those are the states that were stable in r²SCAN or might become so, and the hybrid hasn't tested any other charge. The valence-band top is the perfect cell's highest level, moved by r²SCAN's step from its k-point to the true top, and the gap of 4.5 eV is DD-RSH-CAM's by our DFT code. DD-RSH-CAM's share of exact exchange falls from 100% at short range to 27% at long range, which is the inverse of the crystal's electronic permittivity, and is half way between at 0.3 Å. Where a band edge is made of d levels whose shell isn't full, DD-RSH-CAM's gap can be far too wide: by 1 to 3 eV in the monoxides from MnO to NiO (Liu et al., 2020, J. Phys.: Condens. Matter 32, 015502). In our tests it is 0.7 eV too wide in TiO₂, whose shell is empty, and in LiCoO₂, whose cobalt has no moment, it is 6.5 eV where HSE06 gives 4.2.", "Only its likeliest places were calculated, so a lower one may have been missed. Only the nearest neighbours are listed, so longer bonds may be left out.", "The remaining notes are on the crystal's structure and ground state.", "The gap in r²SCAN is typically 20 to 30% too narrow, by our tests."], "caution": "Some of these results are doubtful; see the notes after them.", "structure": {"cell": {"a": 7.475, "c": 11.254}, "sites": [["Ba", "2a", 0, 0, 0], ["Mo", "8i", 0.1219, 0.1219, 0.3697], ["P", "4c", 0, 0.5, 0], ["O", "8i", 0.1291, 0.1291, 0.5865], ["O", "8i", 0.1411, 0.1411, 0.2211], ["O", "16j", 0.1144, 0.3744, 0.9222]], "relaxed_in": "r²SCAN", "starting_structure": "a measured one from the Crystallography Open Database"}, "values": {"host_band_gap_eV": 4.46, "stable_charges": null, "transition_levels": [{"charges": "+1/0", "above_valence_band_eV": null, "below_conduction_band_eV": null}]}, "ground_state": {"method": "r²SCAN", "program": "our DFT code", "energy_above_hull_meV_per_atom": 0, "magnetic_order": "none"}, "notes_on_the_results": {"notes": ["As the Fermi level rises through the gap, the defect's charge seems to go from +1 to 0. (+1/0) isn't settled, and came out 2.50 eV above the valence-band top and 1.96 eV below the conduction-band bottom. No negative state was found to be stable in the gap (though the crossing (0/−1) lies only 0.20 eV inside the conduction band).", "Counting from the valence-band top, the study from r²SCAN's energies, in HSE06's gap of 3.2 eV, has (+1/0) at 2.06 eV; (0/−1) at 2.89 eV. That puts (+1/0) 1.15 eV and (0/−1) 0.33 eV below HSE06's conduction-band bottom.", "At a charge of +1, it has 1 O at 1.07 Å. At a charge of 0, with one unpaired electron, it has 1 O at 1.06 Å.", "At a charge of 0, DD-RSH-CAM leaves a force of 2.3 eV/Å, net of any in the perfect cell, on an atom, so that state might gain up to some tenths of an eV by relaxing.", "At a charge of 0 the host's own atoms have taken moments in the hybrid, which the runs without spin lack. That can make it far too stable, so these levels and energies can't be trusted."], "on_the_method": {"known_error": "This sort of defect wasn't checked systematically, but donors' levels deeper than 0.1 eV were 0.4 eV from measured ones on average, and anion vacancies' 0.2 eV."}}, "run_times": {"this_property": ["Our DFT code, r²SCAN DFPT permittivity and Born charges with their ground state (23 atoms, 75 k-points, further k-points of its own for the field's response): 15 s on 16 vCPUs (AMD EPYC).", "Our DFT code, RPA@r²SCAN dielectric matrix at one q-point with its ground state (23 atoms, 4 k-points, 1,311 empty bands, 150 eV screening cutoff): 67 s on 16 vCPUs (AMD EPYC).", "Our DFT code, DD-RSH-CAM single point (23 atoms, 3×3×3 k-mesh): 50 s on 16 vCPUs (AMD EPYC).", "Our DFT code, DD-RSH-CAM's screened stand-in single point with band energies (23 atoms, 3×3×3 k-mesh, bands at 5 k-points): 2.6 min on 16 vCPUs (AMD EPYC).", "Our DFT code, r²SCAN single point (23 atoms, 3×3×3 k-mesh): 10 s on 4 vCPUs (AMD EPYC).", "Our DFT code, HSE06 single point with band energies (23 atoms, 3×3×3 k-mesh, bands at 5 k-points): 2.1 min on 16 vCPUs (AMD EPYC).", "Our DFT code, r²SCAN single point with band energies (23 atoms, 75 k-points, bands at 4 k-points): 17 s on 4 vCPUs (AMD EPYC).", "Our DFT code, r²SCAN DFPT Γ-point phonons, permittivity and Born charges with their ground state (23 atoms, 75 k-points, further k-points of its own for the field's response): 71 s on 16 vCPUs (AMD EPYC).", "pydefect, finite-size charge corrections, 15 runs: 2 to 4 s each on 4 vCPUs (AMD EPYC), summing to 41 s.", "Its runs, timed or not, include those on the perfect crystal, and the semilocal search for the defect's structures."]}}